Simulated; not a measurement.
{"formula": "MnFeN2", "space_group": "I-42d", "property": "magnetic moments under pressure", "method": {"name": "r²SCAN, from cells of slightly less and more volume with the shape and atoms relaxed, at 0 K", "program": "dft", "known_error": "In our tests of r²SCAN on three strongly magnetic metals, the net moment's fall with pressure was within 12% of the measured one in two of them, but three times too small in YFe₂, and in 29 crystals whose d ln m/d ln V was 1 or more, another meta-GGA found no magnetic order in half, and typically differed by a factor of two in the rest."}, "notes": ["The remaining notes are on the crystal's structure and ground state.", "r²SCAN can give a metal moments that are too large, or that the real one lacks, and can choose the wrong order."], "values": {"log_moment_slope_with_log_volume": 0.99, "hydrostatic_bulk_modulus_GPa": 166}, "structure": {"cell": {"a": 4.429, "c": 8.789}, "sites": [["Mn", "4a", 0, 0, 0], ["Fe", "4b", 0, 0, 0.5], ["N", "8d", 0.2349, 0.25, 0.125]], "relaxed_in": "r²SCAN", "starting_structure": "a calculated one from the Alexandria database"}, "ground_state": {"method": "r²SCAN", "program": "dft", "energy_above_hull_meV_per_atom": 43, "magnetic_order": "ferrimagnetic"}, "notes_on_the_results": {"notes": ["With 2% less and more volume (steps of 0.02 in ln V), and the shape and atoms relaxed, in the same magnetic order, the pressure changes by +3.43 and −3.20 GPa, which is a bulk modulus of 166 GPa. Each 1% of volume changes a by 0.32% and c by 0.37%.", "The integral of the spin density's size, which is 1.74 μB per atom, changes by −2.02% when squeezed and by +1.92% when stretched, so d ln m/d ln V is 0.99. The net moment doesn't change."]}, "run_times": {"this_property": ["r²SCAN relaxation in a fixed cell, 5 runs (8 atoms, 1,024 k-points, spin-polarised): from 7 s to 22 s (both of those: 1 step) on 16 vCPUs, summing to 78 s."]}}